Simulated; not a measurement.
{"formula": "Ca2IrSi2", "space_group": "P4/mbm", "property": "plasma frequency and Fermi velocity", "method": {"name": "r²SCAN", "program": "The DFT code and BoltzTraP2 26.3.1", "known_error": "In our tests on 28 metals, its plasma frequencies missed the measured ones by 13% in the median and were mostly too high, most of all in the magnets Fe and FeSn, at 1.7 and 2.6 times the measured."}, "notes": ["BoltzTraP2 interpolated the bands from 110 irreducible k-points. The sums over the Fermi surface are at 300 K, without spin–orbit coupling. The plasma frequency is Drude's, unscreened. All electrons are taken to have one mean free path λ, which isn't calculated. Correlations that make electrons heavier are left out."], "caution": "The crystal's structure or ground state is in some doubt; see the notes after the results.", "structure": {"cell": {"a": 6.473, "c": 4.623}, "sites": [["Ca", "4g", 0.179, 0.679, 0], ["Ir", "2b", 0, 0, 0.5], ["Si", "4h", 0.3665, 0.8665, 0.5]], "relaxed_in": "r²SCAN", "starting_structure": "a calculated one from the Alexandria database"}, "values": {"plasma_frequency_eV": 3.01, "rms_fermi_velocity_1e5_m_per_s": 4.6, "resistivity_times_mean_free_path_1e-16_ohm_m2": 25.6, "lowest_plasma_frequency_eV": 2.04, "highest_plasma_frequency_eV": 3.4, "resistivity_times_mean_free_path_along_best_axis_1e-16_ohm_m2": 20.6, "resistivity_times_mean_free_path_along_worst_axis_1e-16_ohm_m2": 49.8}, "ground_state": {"method": "r²SCAN", "program": "dft", "energy_above_hull_meV_per_atom": 102, "magnetic_order": "none"}, "notes_on_the_results": {"notes": ["The plasma frequency is 3.40 eV in the ab plane and 2.04 along c, with a root mean square of 3.01. On their own k-mesh, these sums have 0.32 states per eV and atom at the Fermi level.", "The resistivity times λ is 20.6 × 10⁻¹⁶ Ω m² in the ab plane and 49.8 along c, with a harmonic mean of 25.6.", "The remaining notes are on the crystal's structure and ground state.", "Another structure of this formula, one from OQMD in space group C2/m, lies 76 meV per atom below the crystal."]}, "run_times": {"this_property": ["r²SCAN single point with band energies (10 atoms, 216 k-points, bands at 48 k-points): 25 s on 4 vCPUs (Intel Xeon).", "r²SCAN single point with band energies, 2 runs (10 atoms, 216 k-points): 10 s (bands at 320 k-points) and 19 s (bands at 110 k-points) on 16 vCPUs.", "BoltzTraP2, band interpolation and Boltzmann transport, 2 runs (10 atoms, 6 bands): 2 s (48 irreducible k-points) and 2 s (110 irreducible k-points) on 4 vCPUs (Intel Xeon).", "Together these used 9.7 vCPU-minutes."]}}